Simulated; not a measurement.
{"formula": "Na3In3SnO8", "space_group": "R-3m", "property": "spin–orbit splittings at the band edges", "method": {"name": "r²SCAN with spin–orbit coupling", "program": "dft", "known_error": "In our tests on 11 semiconductors with no atom heavier than tellurium, r²SCAN's split-off energies were typically 5% under the measured ones (in Carrier and Wei, arXiv:cond-mat/0403409), while its gaps are usually too narrow, and its spin splittings have had only one test against measurement (Sakano et al., arXiv:1205.3005)."}, "notes": ["The bands, and so the gap, were made self-consistent with spin–orbit coupling, with no atom moved.", "The crystal has an inversion, which with time reversal keeps every level twofold, so no band's spins are split.", "The remaining notes are on the crystal's structure and ground state.", "The gap in r²SCAN is typically 20 to 30% too narrow, by our tests."], "values": {"r²SCAN_gap_without_the_coupling_eV": 2.85, "r²SCAN_gap_with_the_coupling_eV": 2.85, "valence_top_at": "Γ", "conduction_bottom_at": "Γ", "valence_spin_splitting_meV": 0, "valence_spin_splitting_coefficient_α_eV_Å": 0, "conduction_spin_splitting_meV": 0, "conduction_spin_splitting_coefficient_α_eV_Å": 0}, "structure": {"cell": {"a": 6.445, "c": 16.504}, "sites": [["Na", "9d", 0.5, 0, 0.5], ["In", "9e", 0.5, 0, 0], ["Sn", "3a", 0, 0, 0], ["O", "6c", 0, 0, 0.2638], ["O", "18h", 0.1578, 0.8422, 0.0675]], "relaxed_in": "r²SCAN", "starting_structure": "a calculated one from the Alexandria database"}, "ground_state": {"method": "r²SCAN", "program": "dft", "energy_above_hull_meV_per_atom": 21, "magnetic_order": "none"}, "notes_on_the_results": {"notes": ["Without the coupling, neither edge is a threefold level that lies clear of the other bands, so no split-off energy is given."]}, "run_times": {"this_property": ["r²SCAN+SOC single point with band energies (15 atoms, 4×4×4 k-mesh, with a search for the band edges over many further k-points): 10 s on 16 vCPUs (Intel Xeon)."]}}